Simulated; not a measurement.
{"formula": "Rb2Co2PtS4", "space_group": "Fmmm", "property": "refractive index and optical absorption", "method": {"name": "r²SCAN by independent particles, moved to HSE06's gap, without excitons, local fields, phonons or spin–orbit coupling", "program": "dft", "known_error": "We have no test on magnets, and in our tests on 54 other crystals with direct gaps over 1.2 eV, it missed the refractive index measured below the gap by 3% on average."}, "notes": ["HSE06 can open a false gap in a magnetic chalcogenide, pnictide or intermetallic compound of V, Cr, Fe, Co or Ni that is really a metal, or make a real gap far too wide: in one of our tests three times the measured one.", "The onsets share the error of HSE06's gap. In our tests on 44 magnetic insulators of 3d metals, HSE06 missed the measured gap, mostly an edge of absorption, by 0.7 eV on average, and was usually too wide.", "The remaining notes are on the crystal's structure and ground state.", "r²SCAN's large moments can open a gap in a chalcogenide or pnictide of Fe, Co or Ni that is really a metal, as FeSe is, though a real gap may also be over twice as wide.", "r²SCAN can choose the wrong magnetic order, or give one to a crystal that really has none."], "caution": "Some of these results are doubtful; see the notes after them.", "structure": {"cell": {"a": 5.932, "b": 10.254, "c": 13.794}, "sites": [["Rb", "8i", 0, 0, 0.3384], ["Co", "8e", 0.25, 0.25, 0], ["Pt", "4a", 0, 0, 0], ["S", "16m", 0, 0.1758, 0.1087]], "relaxed_in": "r²SCAN", "starting_structure": "a calculated one from the Open Quantum Materials Database"}, "values": {"refractive_index_at_long_wavelengths": 2.42, "electronic_permittivity": 5.88, "refractive_index_at_589_nm": 2.73, "refractive_index_at_589_nm_by_polarisation": {"along a": 2.79, "along b": 2.86, "along c": 2.53}, "birefringence_at_long_wavelengths": 0.265, "birefringence_at_589_nm": 0.322, "abbe_number": null, "onset_of_direct_absorption_at_1_per_μm_eV": 2.26, "onset_above_band_gap_eV": 0.17, "onset_of_direct_absorption_at_10_per_μm_eV": 2.64, "direct_absorption_at_589_nm_per_μm": 0, "efficiency_of_an_ideal_solar_cell_0.5_μm_thick_by_direct_absorption_percent": 15.7}, "ground_state": {"method": "r²SCAN", "program": "dft", "energy_above_hull_meV_per_atom": 46, "magnetic_order": "antiferromagnetic"}, "notes_on_the_results": {"notes": ["Every transition is moved up by 1.36 eV, which makes the least direct gap 2.17 eV, as in HSE06. The band gap in HSE06 is 2.09 eV, and without phonons nothing is absorbed between the two.", "The transition across r²SCAN's least direct gap is forbidden or nearly so: its Kane energy 2|p|²/m is under 0.01 eV. The first transition at that point whose mean Kane energy is 1 eV or more lies 1.63 eV higher.", "Some polarisation reaches 1 per μm at 2.24 eV, and at 2.55 eV all of them do, a spread of 0.31 eV. By axis, it is first reached at 2.50 eV along a, 2.55 eV along b and 2.24 eV along c.", "Up to 9 eV, the mean ε₂, smoothed by 0.1 eV, has peaks of 5.8 at 3.0 eV, 7.0 at 4.7 eV, 5.2 at 6.8 eV and 4.6 at 8.7 eV.", "The mean index rises by 0.4100 from 656 to 486 nm, for an Abbe number of 4.2, which doesn't count, since the crystal absorbs at or near those wavelengths.", "Sunlight (AM1.5G) offers 12.6 mA/cm² above the band gap of 2.09 eV, of which a film 500 nm thick on a mirror, with no reflection at its front, absorbs 9.5 by direct transitions. With only the radiative loss of a perfect absorber with that gap, a film's efficiency would be 15.7%. That is as uncertain as the absorption near the edge.", "The shift exceeds the gap that it corrects, so the strength of the absorption near the edge is uncertain. Where that absorption is strong, the index is uncertain too, even at long wavelengths. In a magnet one shift for all transitions is crude, and those within an ion's own shell, which colour many such crystals, are missing. If p, d or f levels of Pt form a band edge, spin–orbit coupling mixes them, which can brighten a weak or forbidden transition, though not one that parity forbids, and can shrink the spread between polarisations.", "The remaining notes are on the crystal's structure and ground state.", "Against the structure on which the magnetic orders were first compared, the lowest one's relaxation strains the crystal by up to 2.3%."]}, "run_times": {"this_property": ["HSE06 single point (18 atoms, 16 k-points, spin-polarised): 70 s on 16 vCPUs (Intel Xeon).", "r²SCAN single point with independent-particle optics (18 atoms, 120 k-points, 60-point k-mesh for the optics, 202 bands, k·p interpolation between the k-points, spin-polarised): 2.5 min on 16 vCPUs (Intel Xeon).", "r²SCAN single point with independent-particle optics (18 atoms, 120 k-points, 1 k-point for the optics, 57 empty bands, spin-polarised): 74 s on 16 vCPUs (Intel Xeon).", "Together these used 79 vCPU-minutes."]}}